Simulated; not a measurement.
{"material": "Ru(0001) on B-ended HfB₂(0001) (aluminium diboride structure)", "family": "metal films on borides", "design": {"metal": "Ru(0001)", "substrate": "HfB2(0001):B"}, "interface": "Ru(0001) on B-ended HfB₂(0001) (aluminium diboride structure)", "metal_structure": "hcp", "model": "A clean film on a clean face, at 0 K. It is strained to a common cell with at least six of its atoms to a layer, and never to a smaller one or a multiple of that, even where the two lattices match, so it usually meets the face at many different sites. The work of adhesion is the work to part them, or twice the metal's surface energy if that is less. The contact angle follows from it by the Young–Dupré equation.", "method": "r²SCAN+rVV10 with PAW at 450 eV, in the DFT code. The learned potential PET-MAD searched for the face's reconstruction and the film's placing, and DFT relaxed the lowest that it found, with the ceramic's lower half held and the film's outer layers rigid. There is no dipole correction. Each material's crystal and surface energy, and an insulator's band edges, were calculated once beforehand, and aren't among this design's timed runs.", "check_against_measurements": {"summary": "The work of adhesion was compared with published wetting, mostly read at second hand (Samsonov 1973, Passerone 2006 and 2007, and others). Nearly all is of liquid drops, whose works were divided by 0.78, the median ratio of the liquids' measured tensions to the calculated surface energies. On 18 pairs, changes were 1.21 J/m² off, against 1.36 for predicting none. All 18 were calculated to wet fully, though 13 were measured at over 90°, perhaps on oxidised faces. Each value is then twice the metal's surface energy, whatever the substrate. With one disputed pair, Cu on TiB₂, the method is no better than predicting no change. The height is unchecked. Those pairs are all on TiB₂, ZrB₂ and HfB₂, so the other borides are unchecked, as are films of Sb, Bi and compounds.", "properties": {"work of adhesion": {"bar": "missed, with an error in a change of 1.21 J/m² where at most 0.45 was allowed, and 55% of signs right where 80% were needed", "least_change_taken_as_resolved": "1.3 J/m²"}}}, "known_limit": "The work to part is the strained film's, while the metal's surface energy is the unstrained one. The contact angle, the cap on the work of adhesion and any interface energy therefore mix the two, and may be biased where the strain changes the film's area by over 5%, as it does in this cell. The size of that bias wasn't calculated.", "work_of_adhesion_J_per_m2": 5.48, "work_to_part_J_per_m2": 5.48, "work_to_part_before_sides_relax_J_per_m2": 6.01, "work_to_part_by_PET_MAD_J_per_m2": 4.35, "given_back_as_sides_relax_J_per_m2": {"film": 0.31, "ceramic": 0.21}, "contact_angle_degrees": 46, "metal_surface_energy_J_per_m2": 3.24, "ceramic_surface_energy_mean_of_both_faces_J_per_m2": 4.41, "first_layer_above_highest_ceramic_atom_angstrom": 1.86, "first_layer_to_nearest_ceramic_atom": {"Ru–Hf": {"least_angstrom": 3.19, "mean_angstrom": 3.8, "film_atoms": 9, "film_atoms_near_the_least": 1, "near_means_within_angstrom": 0.35}, "Ru–B": {"least_angstrom": 2.1, "mean_angstrom": 2.2, "film_atoms": 9, "film_atoms_near_the_least": 9, "near_means_within_angstrom": 0.35}}, "in_the_top_angstrom_of_a_cell_of_the_bare_face": "2 B", "area_angstrom2": 59.5, "film_principal_strains": [0.0248, 0.0248], "angle_as_laid_between_film_shortest_in_plane_bond_and_face_shortest_repeat_degrees": 19.1, "k_mesh": [4, 4, 1], "structure_relaxed_by_PET_MAD": {"cell_angstrom": [[-7.831, 2.713, 0.0], [1.566, -8.138, 0.0], [0.0, 0.0, 27.886]], "elements": ["Hf", "Hf", "Hf", "Hf", "Hf", "Hf", "Hf", "B", "B", "B", "B", "B", "B", "B", "B", "B", "B", "B", "B", "B", "B", "Hf", "Hf", "Hf", "Hf", "Hf", "Hf", "Hf", "B", "B", "B", "B", "B", "B", "B", "B", "B", "B", "B", "B", "B", "B", "Hf", "Hf", "Hf", "Hf", "Hf", "Hf", "Hf", "B", "B", "B", "B", "B", "B", "B", "B", "B", "B", "B", "B", "B", "B", "Ru", "Ru", "Ru", "Ru", "Ru", "Ru", "Ru", "Ru", "Ru", "Ru", "Ru", "Ru", "Ru", "Ru", "Ru", "Ru", "Ru", "Ru", "Ru", "Ru", "Ru", "Ru", "Ru", "Ru", "Ru", "Ru", "Ru", "Ru", "Ru", "Ru", "Ru", "Ru", "Ru", "Ru", "Ru", "Ru"], "positions_angstrom": [[-3.132, -5.425, 5.5], [-4.698, -2.713, 5.5], [-6.264, 0.0, 5.5], [0.0, -5.425, 5.5], [-1.566, -2.713, 5.5], [-3.132, 0.0, 5.5], [-6.264, -5.425, 5.5], [-3.132, -3.617, 7.176], [-4.698, -0.904, 7.176], [-6.264, 1.808, 7.176], [0.001, -3.617, 7.176], [-1.566, -0.904, 7.176], [-1.566, -6.33, 7.176], [-6.264, -3.617, 7.176], [-1.567, -4.521, 7.176], [-3.133, -1.808, 7.176], [-4.699, 0.905, 7.176], [-6.265, -1.808, 7.176], [-0.0, -1.808, 7.176], [-0.0, -7.233, 7.176], [-4.699, -4.521, 7.176], [-3.132, -5.425, 8.914], [-4.698, -2.713, 8.914], [-6.265, 0.0, 8.914], [-0.0, -5.425, 8.914], [-1.566, -2.713, 8.914], [-3.132, 0.0, 8.914], [0.0, 0.0, 8.914], [-3.136, -3.617, 10.658], [-4.695, -0.91, 10.658], [-6.267, 1.809, 10.662], [0.005, -3.615, 10.661], [-1.564, -0.909, 10.661], [-1.564, -6.33, 10.649], [-6.26, -3.614, 10.658], [-1.568, -4.524, 10.66], [-3.134, -1.812, 10.658], [-4.692, 0.903, 10.659], [-6.258, -1.809, 10.658], [0.002, -1.809, 10.646], [0.001, -7.229, 10.66], [-4.698, -4.516, 10.658], [-3.144, -5.429, 12.381], [-4.696, -2.711, 12.432], [-6.249, 0.006, 12.38], [0.005, -5.409, 12.382], [-1.568, -2.725, 12.38], [-3.118, -0.008, 12.382], [-0.007, 0.011, 12.378], [-3.142, -3.671, 14.133], [-4.643, -0.886, 14.134], [-6.302, 1.747, 14.193], [-0.031, -3.55, 14.185], [-1.49, -0.908, 14.19], [-1.563, -6.329, 13.94], [-6.305, -3.582, 14.133], [-1.55, -4.58, 14.158], [-3.086, -1.847, 14.15], [-4.65, 0.945, 14.152], [-6.252, -1.748, 14.15], [0.002, -1.807, 13.926], [-0.055, -7.216, 14.151], [-4.752, -4.539, 14.147], [-5.762, -9.965, 16.074], [-6.817, -4.537, 16.076], [-3.135, -10.847, 15.564], [-6.268, -7.228, 16.032], [-4.153, -5.422, 16.08], [-8.327, -9.05, 16.076], [-3.663, -8.098, 16.071], [-9.4, -3.61, 16.06], [-8.892, -6.299, 16.076], [-7.822, -3.339, 18.144], [-7.316, -6.054, 18.15], [-5.198, -4.184, 18.128], [-6.764, -8.726, 18.15], [-4.725, -6.914, 18.152], [-10.426, -2.382, 18.144], [-4.167, -9.68, 18.126], [-9.955, -5.118, 18.142], [-9.442, -7.824, 18.127], [-5.745, -9.942, 20.258], [-6.789, -4.517, 20.258], [-3.135, -10.846, 20.258], [-6.267, -7.229, 20.258], [-4.179, -5.421, 20.258], [-8.356, -9.038, 20.258], [-3.657, -8.134, 20.258], [-9.4, -3.612, 20.258], [-8.878, -6.325, 20.258], [-7.833, -3.311, 22.386], [-7.311, -6.024, 22.386], [-5.223, -4.215, 22.386], [-6.789, -8.736, 22.386], [-4.701, -6.928, 22.386], [-10.444, -2.407, 22.386], [-4.179, -9.64, 22.386], [-9.922, -5.119, 22.386], [-9.4, -7.832, 22.386]]}, "structure_relaxed_by_DFT": {"cell_angstrom": [[-7.831, 2.713, 0.0], [1.566, -8.138, 0.0], [0.0, 0.0, 27.886]], "elements": ["Hf", "Hf", "Hf", "Hf", "Hf", "Hf", "Hf", "B", "B", "B", "B", "B", "B", "B", "B", "B", "B", "B", "B", "B", "B", "Hf", "Hf", "Hf", "Hf", "Hf", "Hf", "Hf", "B", "B", "B", "B", "B", "B", "B", "B", "B", "B", "B", "B", "B", "B", "Hf", "Hf", "Hf", "Hf", "Hf", "Hf", "Hf", "B", "B", "B", "B", "B", "B", "B", "B", "B", "B", "B", "B", "B", "B", "Ru", "Ru", "Ru", "Ru", "Ru", "Ru", "Ru", "Ru", "Ru", "Ru", "Ru", "Ru", "Ru", "Ru", "Ru", "Ru", "Ru", "Ru", "Ru", "Ru", "Ru", "Ru", "Ru", "Ru", "Ru", "Ru", "Ru", "Ru", "Ru", "Ru", "Ru", "Ru", "Ru", "Ru", "Ru", "Ru"], "positions_angstrom": [[-3.132, -5.425, 5.5], [-4.698, -2.713, 5.5], [-6.264, 0.0, 5.5], [0.0, -5.425, 5.5], [-1.566, -2.713, 5.5], [-3.132, 0.0, 5.5], [-6.264, -5.425, 5.5], [-3.132, -3.617, 7.176], [-4.698, -0.904, 7.176], [-6.264, 1.808, 7.176], [0.001, -3.617, 7.176], [-1.566, -0.904, 7.176], [-1.566, -6.33, 7.176], [-6.264, -3.617, 7.176], [-1.567, -4.521, 7.176], [-3.133, -1.808, 7.176], [-4.699, 0.905, 7.176], [-6.265, -1.808, 7.176], [-0.0, -1.808, 7.176], [-0.0, -7.233, 7.176], [-4.699, -4.521, 7.176], [-3.132, -5.425, 8.914], [-4.698, -2.713, 8.914], [-6.265, 0.0, 8.914], [0.0, -5.425, 8.914], [-1.566, -2.713, 8.914], [-3.132, 0.0, 8.914], [0.0, 0.0, 8.914], [-3.137, -3.615, 10.648], [-4.698, -0.909, 10.648], [-6.269, 1.81, 10.652], [0.004, -3.613, 10.652], [-1.565, -0.909, 10.652], [-1.566, -6.33, 10.642], [-6.261, -3.614, 10.648], [-1.57, -4.523, 10.652], [-3.136, -1.812, 10.648], [-4.694, 0.902, 10.652], [-6.259, -1.81, 10.647], [0.001, -1.809, 10.642], [0.001, -7.23, 10.652], [-4.699, -4.516, 10.647], [-3.144, -5.426, 12.377], [-4.699, -2.713, 12.407], [-6.251, 0.001, 12.379], [0.006, -5.414, 12.378], [-1.572, -2.724, 12.379], [-3.124, -0.011, 12.379], [-0.006, 0.009, 12.377], [-3.15, -3.661, 14.095], [-4.65, -0.898, 14.098], [-6.289, 1.762, 14.136], [-0.027, -3.571, 14.133], [-1.512, -0.903, 14.134], [-1.565, -6.329, 13.934], [-6.294, -3.582, 14.096], [-1.552, -4.567, 14.114], [-3.104, -1.847, 14.104], [-4.663, 0.939, 14.112], [-6.247, -1.766, 14.106], [0.001, -1.808, 13.936], [-0.044, -7.223, 14.109], [-4.742, -4.527, 14.101], [-5.764, -9.968, 16.05], [-6.827, -4.542, 16.048], [-3.14, -10.853, 15.598], [-6.273, -7.23, 16.034], [-4.155, -5.419, 16.05], [-8.322, -9.047, 16.043], [-3.676, -8.093, 16.038], [-9.406, -3.608, 16.051], [-8.896, -6.297, 16.044], [-7.829, -3.346, 18.112], [-7.322, -6.039, 18.12], [-5.202, -4.188, 18.094], [-6.78, -8.73, 18.121], [-4.72, -6.916, 18.12], [-10.426, -2.375, 18.111], [-4.176, -9.674, 18.095], [-9.968, -5.11, 18.108], [-9.442, -7.82, 18.092], [-5.751, -9.942, 20.183], [-6.795, -4.516, 20.183], [-3.141, -10.846, 20.183], [-6.273, -7.229, 20.183], [-4.185, -5.42, 20.183], [-8.362, -9.037, 20.183], [-3.663, -8.133, 20.183], [-9.406, -3.612, 20.183], [-8.884, -6.325, 20.183], [-7.84, -3.311, 22.311], [-7.317, -6.023, 22.311], [-5.229, -4.215, 22.311], [-6.795, -8.736, 22.311], [-4.707, -6.928, 22.311], [-10.45, -2.406, 22.311], [-4.185, -9.64, 22.311], [-9.928, -5.119, 22.311], [-9.406, -7.832, 22.311]]}, "run_times": ["search of a film's placings with PET-MAD (99 atoms): 61 s on 16 vCPUs (AMD EPYC).", "r²SCAN+rVV10 relaxation of a slab, 5 runs (36 to 99 atoms): 47 to 328 s each on 16 vCPUs (AMD EPYC, Intel Xeon)."]}